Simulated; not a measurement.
{"material": "amorphous SiO₂/largely crystalline HfO₂ with an oxide layer of 75% Rb and 25% Ta", "family": "dipole layers between amorphous silica and largely crystalline hafnia", "design": {"dopant": "Ta", "codopant": "Rb", "share": 75}, "added_cations_1e14_per_cm2": {"Rb": 5.44, "Ta": 1.81}, "method": "Learned potentials made this structure. NEP89 quenched the two films, and PET-MAD relaxed them, and then, with every mass set to 25 u, melted the middle of the stack at 5000 K, held it at 3200 K for 4.5 ps, cooled it to 1400 K in 9 ps and then to 100 K, and relaxed it. r²SCAN at 500 eV (PAW, Γ point, dipole correction) then relaxed it for up to 12 steps, towards 0.12 eV/Å. Atoms tagged 0 stayed where the potentials put them, and those tagged 2 moved as one body. The undoped stacks' and crystalline oxides' values were calculated beforehand in the DFT code, with the same PAW files. A threshold shift is the vacuum step of a blank, which is the same stack with a layer of HfO₂, less this stack's.", "check_against_measurements": "This method missed its check: for six elements, differences between mean shifts were 0.32 V off, where 0.25 was allowed and predicting no change gives 0.44. That supports a large change's direction, and not its size. The other quantities are unchecked. No measured shift was compared for Rb.", "limits": "There is no silicon channel, gate metal or fixed charge, and the layer was put at the interface by hand. The potentials have no explicit long-range electrostatics. PET-MAD's energies favour large dipoles more than r²SCAN's do, so it probably exaggerates differences between layers. The slab's free faces can set its gap. The melt's height is fixed by an assumed volume for each oxide, which the added thickness mostly repeats.", "note": "This is one small glass. Its step scatters from glass to glass by 0.6 to 1.2 V, depending on the layer, so only the mean of many is a prediction. A state's shares are as the DFT code divides it among the atoms, and another division would give other shares.", "zero_of_the_shifts": "The blank only adds HfO₂ to HfO₂, which should shift nothing, yet its vacuum step lies 0.26 ± 0.05 V from that of the stack with no layer, for an unknown cause. So the zero of these shifts is unsure by about that much, and those from the blank were mostly more negative than the measured ones.", "threshold_shift_of_all_cells_V": {"mean": -1.514, "standard_error": 0.102, "cells": 122, "mean_from_the_stack_with_no_layer": -1.242}, "r2SCAN": {"vacuum_step_hafnia_less_silica_eV": 0.114, "slab_gap_eV": 3.955, "highest_filled_state_shares": {"O": 0.95, "Si": 0.0, "Hf": 0.04, "Rb": 0.0, "Ta": 0.0}, "lowest_empty_state_shares": {"O": 0.53, "Si": 0.14, "Hf": 0.09, "Rb": 0.04, "Ta": 0.2}, "threshold_shift_V": -1.968, "largest_force_left_eV_per_angstrom": 0.176, "dopants": {"Rb": {"effective_coordination_number": 6.78, "oxygen_bond_angstrom": 2.907, "share_of_its_oxygens_on_Si": 0.62, "share_of_its_oxygens_on_Hf": 0.44}, "Ta": {"effective_coordination_number": 5.22, "oxygen_bond_angstrom": 1.947, "share_of_its_oxygens_on_Si": 0.18, "share_of_its_oxygens_on_Hf": 0.82}}, "Si_O_Si_bridges": 45, "oxygens_on_one_Si": 6, "O_O_bonds": 0}, "structure_from_the_learned_potentials": {"cell_angstrom": [10.5, 10.5, 29.0], "elements": "O O O O O O O O O O Si O O Si O Si O Si Si Si O O Si O Si Si O O O O O O O O O Si Si Si Si O O O O Si Si Si Si O O O O O O Si O Si Si Si O Si Si O O O Si O O O O O O O Hf O O Hf O O O Hf Hf O Hf O Hf Hf Hf Hf O Hf O O Hf O O O Hf Hf Hf O O O O O O O O O O O O Hf Hf O Hf Hf O O O Hf O O Hf O O O O O Hf O O O O O O Hf O O Hf O O O O Hf Rb O Rb Rb Ta O O O O Rb O Ta O Rb O Rb", "tags": "0000001010011001100101110011100000010111111100110101001010111010101111111112112222111122112121221122222111122212112212111111212121221221221122221111111111111111", "positions_angstrom": [[5.554, 1.892, 6.011], [6.562, 4.452, 5.503], [10.26, 9.547, 7.449], [0.335, 1.472, 8.567], [4.855, 10.169, 7.376], [3.696, 0.195, 5.035], [7.728, 3.337, 9.35], [0.95, 10.071, 5.122], [1.904, 9.929, 13.892], [6.982, 8.707, 7.477], [5.445, 3.518, 6.306], [3.689, 8.042, 13.389], [4.429, 1.072, 11.313], [2.313, 3.588, 5.939], [0.058, 5.784, 7.714], [3.656, 7.016, 9.445], [2.695, 5.475, 12.312], [0.138, 5.9, 6.1], [1.889, 1.726, 8.171], [4.662, 8.137, 12.094], [4.656, 7.613, 8.281], [2.158, 7.058, 8.796], [2.633, 8.602, 14.548], [6.916, 1.216, 10.894], [2.177, 0.62, 5.495], [10.296, 10.442, 8.777], [7.945, 5.554, 12.378], [1.786, 0.618, 11.629], [9.261, 2.323, 11.222], [8.821, 9.131, 5.418], [3.919, 3.954, 5.848], [5.776, 3.847, 7.895], [0.394, 7.495, 5.75], [2.238, 0.575, 7.104], [6.264, 9.827, 5.235], [5.706, 0.132, 10.973], [7.304, 8.705, 5.863], [2.939, 1.559, 10.957], [0.872, 6.096, 9.095], [0.227, 8.698, 12.244], [8.748, 0.622, 9.172], [6.786, 5.768, 9.947], [3.766, 8.027, 10.736], [2.714, 4.747, 10.934], [7.601, 5.665, 5.946], [6.919, 4.729, 8.699], [9.522, 2.093, 12.813], [5.532, 9.556, 12.202], [7.612, 5.646, 7.568], [3.872, 5.464, 9.928], [9.173, 5.46, 5.499], [0.11, 3.076, 13.521], [2.057, 3.175, 7.487], [10.387, 9.056, 5.906], [0.037, 9.456, 9.985], [5.102, 0.3, 5.892], [7.305, 6.531, 11.349], [5.566, 8.991, 8.241], [1.366, 4.804, 9.952], [0.882, 10.192, 12.656], [8.193, 1.896, 10.046], [7.103, 7.134, 5.408], [5.876, 7.067, 12.006], [1.957, 2.213, 5.073], [9.923, 8.236, 10.866], [1.336, 4.87, 5.589], [5.777, 9.67, 9.682], [8.323, 7.914, 11.107], [2.941, 3.139, 11.25], [10.413, 6.881, 10.152], [2.87, 1.401, 9.368], [8.091, 2.323, 13.577], [1.706, 2.631, 18.538], [0.07, 3.974, 18.791], [8.538, 7.004, 20.312], [1.418, 6.952, 22.432], [2.869, 4.113, 19.165], [8.298, 4.54, 19.814], [8.417, 5.586, 23.908], [10.168, 4.287, 23.537], [4.92, 1.703, 22.436], [4.92, 5.584, 23.905], [10.084, 5.758, 19.768], [8.428, 9.946, 18.858], [0.154, 3.411, 15.519], [7.065, 5.439, 16.093], [6.666, 9.536, 23.534], [6.67, 4.29, 23.535], [8.725, 3.939, 16.147], [6.348, 9.744, 19.266], [6.666, 8.063, 22.143], [1.295, 1.547, 20.317], [1.417, 1.701, 22.437], [1.37, 6.589, 20.285], [1.416, 8.392, 23.958], [8.416, 0.334, 23.912], [4.741, 8.056, 17.237], [10.194, 0.132, 19.898], [10.166, 9.538, 23.536], [3.169, 2.813, 22.151], [10.168, 2.813, 22.149], [8.415, 8.393, 23.955], [4.921, 3.143, 23.962], [3.555, 8.946, 15.819], [3.936, 8.701, 19.103], [4.929, 6.335, 20.344], [5.014, 0.533, 20.124], [4.914, 0.334, 23.907], [10.168, 8.063, 22.145], [3.168, 8.064, 22.145], [9.824, 9.016, 16.241], [8.417, 6.951, 22.43], [3.142, 6.034, 19.512], [9.601, 1.629, 15.715], [4.917, 6.952, 22.431], [3.169, 4.287, 23.538], [1.189, 9.448, 19.716], [1.418, 5.582, 23.906], [5.776, 6.905, 15.87], [6.826, 6.079, 19.714], [6.649, 5.139, 17.947], [10.323, 6.734, 17.989], [8.903, 0.105, 16.932], [3.532, 6.491, 17.654], [8.419, 3.144, 23.962], [10.238, 1.308, 18.196], [10.165, 5.534, 21.95], [8.609, 1.686, 20.329], [8.418, 1.701, 22.437], [3.0, 1.128, 18.324], [1.417, 3.141, 23.965], [3.16, 0.285, 21.951], [7.589, 2.004, 17.527], [3.168, 5.536, 21.951], [10.163, 0.285, 21.952], [3.057, 10.314, 19.802], [4.917, 8.392, 23.958], [6.665, 0.286, 21.951], [8.822, 2.889, 18.832], [5.729, 9.943, 17.49], [1.415, 0.333, 23.91], [6.669, 5.536, 21.948], [6.67, 2.814, 22.148], [3.166, 9.539, 23.536], [4.037, 1.102, 15.79], [6.416, 7.788, 18.723], [0.078, 5.754, 12.821], [3.347, 5.289, 15.024], [7.673, 2.332, 15.486], [0.507, 5.356, 15.598], [10.054, 0.549, 13.001], [6.245, 3.646, 15.35], [1.438, 7.62, 15.006], [5.88, 3.7, 12.269], [8.652, 6.642, 15.61], [10.371, 7.104, 16.186], [1.747, 2.889, 16.514], [7.586, 8.691, 14.027], [7.365, 0.456, 15.571], [5.263, 2.851, 18.844]]}, "structure_after_r2SCAN": {"cell_angstrom": [10.5, 10.5, 29.0], "elements": "O O O O O O O O O O Si O O Si O Si O Si Si Si O O Si O Si Si O O O O O O O O O Si Si Si Si O O O O Si Si Si Si O O O O O O Si O Si Si Si O Si Si O O O Si O O O O O O O Hf O O Hf O O O Hf Hf O Hf O Hf Hf Hf Hf O Hf O O Hf O O O Hf Hf Hf O O O O O O O O O O O O Hf Hf O Hf Hf O O O Hf O O Hf O O O O O Hf O O O O O O Hf O O Hf O O O O Hf Rb O Rb Rb Ta O O O O Rb O Ta O Rb O Rb", "tags": "0000001010011001100101110011100000010111111100110101001010111010101111111112112222111122112121221122222111122212112212111111212121221221221122221111111111111111", "positions_angstrom": [[5.554, 1.892, 6.011], [6.562, 4.452, 5.503], [10.26, 9.547, 7.449], [0.335, 1.472, 8.567], [4.855, 10.169, 7.376], [3.696, 0.195, 5.035], [7.739, 3.329, 9.329], [0.95, 10.071, 5.122], [2.027, 9.863, 13.925], [6.982, 8.707, 7.477], [5.445, 3.518, 6.306], [3.796, 8.0, 13.392], [4.516, 1.106, 11.256], [2.313, 3.588, 5.939], [0.058, 5.784, 7.714], [3.677, 7.006, 9.453], [2.751, 5.46, 12.292], [0.138, 5.9, 6.1], [1.889, 1.726, 8.171], [4.732, 8.126, 12.088], [4.656, 7.613, 8.281], [2.184, 7.046, 8.788], [2.835, 8.578, 14.616], [6.996, 1.186, 10.871], [2.177, 0.62, 5.495], [10.296, 10.442, 8.777], [7.987, 5.504, 12.334], [1.933, 0.55, 11.655], [9.403, 2.238, 11.072], [8.821, 9.131, 5.418], [3.919, 3.954, 5.848], [5.776, 3.847, 7.895], [0.394, 7.495, 5.75], [2.238, 0.575, 7.104], [6.264, 9.827, 5.235], [5.77, 0.128, 10.959], [7.304, 8.705, 5.863], [3.002, 1.543, 10.942], [0.903, 6.082, 9.085], [0.386, 8.617, 12.217], [8.734, 0.6, 9.074], [6.811, 5.772, 9.935], [3.809, 8.009, 10.742], [2.754, 4.729, 10.92], [7.601, 5.665, 5.946], [6.919, 4.729, 8.699], [9.656, 2.002, 12.666], [5.572, 9.564, 12.187], [7.612, 5.646, 7.568], [3.906, 5.447, 9.904], [9.173, 5.46, 5.499], [0.272, 2.965, 13.343], [2.057, 3.175, 7.487], [10.387, 9.056, 5.906], [0.044, 9.48, 10.002], [5.102, 0.3, 5.892], [7.363, 6.518, 11.334], [5.566, 8.991, 8.241], [1.404, 4.788, 9.931], [1.022, 10.11, 12.667], [8.235, 1.873, 9.983], [7.103, 7.134, 5.408], [5.95, 7.072, 11.978], [1.957, 2.213, 5.073], [9.999, 8.222, 10.873], [1.336, 4.87, 5.589], [5.813, 9.657, 9.675], [8.401, 7.892, 11.119], [2.976, 3.122, 11.229], [10.45, 6.876, 10.124], [2.874, 1.386, 9.356], [8.227, 2.273, 13.384], [1.974, 2.326, 18.225], [0.381, 3.668, 18.571], [8.884, 6.667, 20.128], [1.772, 6.538, 22.205], [3.165, 3.829, 18.762], [8.576, 4.255, 19.509], [8.772, 5.172, 23.681], [10.522, 3.873, 23.31], [5.275, 1.288, 22.208], [5.275, 5.169, 23.677], [10.386, 5.431, 19.552], [8.759, 9.596, 18.883], [0.295, 3.251, 15.345], [7.298, 5.288, 15.852], [7.02, 9.121, 23.307], [7.025, 3.876, 23.308], [8.892, 3.837, 15.944], [6.656, 9.567, 19.405], [7.021, 7.649, 21.915], [1.699, 1.226, 20.059], [1.771, 1.287, 22.21], [1.695, 6.234, 20.055], [1.771, 7.978, 23.73], [8.77, -0.08, 23.685], [5.198, 7.968, 17.149], [10.576, -0.238, 19.639], [10.52, 9.123, 23.308], [3.523, 2.398, 21.924], [10.522, 2.399, 21.922], [8.769, 7.978, 23.727], [5.276, 2.729, 23.735], [3.863, 8.918, 15.811], [4.677, 8.843, 19.019], [5.251, 6.019, 20.133], [5.343, 0.608, 20.064], [5.269, -0.081, 23.68], [10.522, 7.648, 21.918], [3.522, 7.65, 21.918], [9.761, 8.823, 16.174], [8.772, 6.537, 22.203], [3.46, 5.655, 19.358], [9.679, 1.477, 15.58], [5.271, 6.537, 22.204], [3.523, 3.873, 23.31], [1.671, 9.195, 19.37], [1.773, 5.168, 23.678], [6.076, 6.869, 15.699], [7.146, 5.835, 19.485], [6.856, 5.022, 17.694], [10.465, 6.505, 17.832], [8.701, -0.173, 16.921], [3.916, 6.543, 17.666], [8.773, 2.73, 23.735], [10.478, 0.984, 17.995], [10.52, 5.12, 21.723], [8.948, 1.346, 20.143], [8.772, 1.286, 22.21], [3.4, 0.958, 18.01], [1.772, 2.726, 23.738], [3.515, -0.129, 21.724], [7.824, 1.839, 17.377], [3.522, 5.122, 21.724], [10.518, -0.13, 21.725], [3.407, 10.254, 19.583], [5.272, 7.977, 23.731], [7.019, -0.129, 21.724], [9.149, 2.561, 18.67], [6.606, 9.821, 17.446], [1.769, -0.082, 23.682], [7.024, 5.121, 21.72], [7.025, 2.4, 21.921], [3.521, 9.124, 23.308], [4.248, 1.089, 15.404], [6.777, 7.601, 18.635], [0.109, 5.676, 12.769], [3.49, 5.253, 15.045], [7.84, 2.183, 15.302], [0.703, 5.204, 15.48], [10.156, 0.448, 12.889], [6.403, 3.54, 15.159], [1.665, 7.583, 15.1], [5.939, 3.672, 12.223], [8.879, 6.476, 15.305], [10.512, 6.973, 16.063], [1.921, 2.633, 16.234], [7.764, 8.613, 13.922], [7.334, 0.394, 15.288], [5.573, 2.714, 18.542]]}, "run_times": ["melt and quench of 2 cells with the learned potential PET-MAD, 64 runs (160 atoms): 2,483 to 6,581 s each on 4 vCPUs (AMD EPYC, Intel Xeon).", "r²SCAN relaxation, 122 runs (160 atoms): 119 to 1,539 s each on 16 vCPUs (AMD EPYC, Intel Xeon).", "HSE06 single point, 3 runs (160 atoms): 380 to 467 s each on 16 vCPUs (AMD EPYC)."]}